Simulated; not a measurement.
{"formula": "AuZn5", "space_group": "Cm", "property": "orbital make-up of the electronic states", "method": {"name": "r²SCAN, with Löwdin's projections of the states", "program": "our DFT code", "known_error": "In our tests on 61 crystals, our DFT code and VASP agreed within 0.05 eV on a centre and 1 point on a share nine times in ten, but another choice of orbitals often changes a share by 10 to 60% of itself, and typically moves a centre by 0.1 eV, or by 0.3 for an early metal's d and 0.7 for a metal's p."}, "notes": ["Our DFT code projects the states on free atoms' orbitals, made orthogonal by Löwdin's method, and our own script averages over energy, so counts and shares are approximate.", "A shell's centre is the mean energy of the middle 80% of its filled states, over all its element's atoms, and its marks are the means around their 10% and 90% points. Its count includes its share of the bonds, so a formally empty shell has one too.", "In our tests against measurement (in arXiv:1505.05245 and arXiv:2007.11150), r²SCAN put the d states of Zn and Cd 1.6 to 3.2 eV too high.", "Energies are from the Fermi level, and states are counted down to −12 eV, or −17 for Zn 3d. A shell may have gaps between its marks, so its centre is a mean and needn't be a level. Weight in a distant band can pull a mark far out, and the centre too.", "Densities of states are of both spins, and are converged to about 5%, except beside narrow peaks and in dips. Those at the Fermi level are averaged over about 0.1 eV, so beside a steep edge they take in its tail.", "These states are calculated without spin–orbit coupling, which would split Au 5d."], "caution": "Some of these results are doubtful; see the notes after them.", "structure": {"cell": {"a": 9.839, "b": 2.845, "c": 6.45, "beta": 102.65}, "sites": [["Au", "2a", 0, 0, 0], ["Zn", "2a", 0.0581, 0, 0.6081], ["Zn", "2a", 0.334, 0, 0.6674], ["Zn", "2a", 0.3925, 0, 0.288], ["Zn", "2a", 0.6723, 0, 0.3392], ["Zn", "2a", 0.723, 0, 0.9448]], "relaxed_in": "r²SCAN", "starting_structure": "a calculated one from the Alexandria database"}, "values": {"filled_shells": {"Au 5d": {"electrons_per_atom": 9.8, "centre_eV": -5.47, "lower_mark_eV": -7.5, "upper_mark_eV": -3.8}, "Zn 3d": {"electrons_per_atom": 10.0, "centre_eV": -8.02, "lower_mark_eV": -8.7, "upper_mark_eV": -7.4}}, "states_at_the_fermi_level_per_eV_per_atom": 0.18, "mean_states_per_eV_per_atom_in_ranges_from_the_fermi_level": {"−1.5 to 0 eV": 0.24, "−0.3 to 0 eV": 0.19, "0 to 0.3 eV": 0.18, "0 to 1.5 eV": 0.23}, "shares_at_the_fermi_level_percent": {"Au 5d": 4, "Zn 3d": 2, "the rest": 94}, "states_at_the_fermi_level_per_eV_per_atom_of_its_element": {"Au 5d": 0.04, "Zn 3d": 0.004}}, "ground_state": {"method": "r²SCAN", "program": "our DFT code", "energy_above_hull_meV_per_atom": 31, "magnetic_order": "none"}, "notes_on_the_results": {"notes": ["Within 1.5 eV of the Fermi level the density of states, per eV and atom and averaged over about 0.1 eV, is highest (0.33) at the upper end of that range. Within 1.5 eV of the Fermi level it is lowest (0.16) at +0.50 eV.", "The rest of the states lies in shells that aren't named, such as most elements' outer s, or in no orbital, as between the atoms. At the Fermi level it is so large that the named shells are a poor description. Most metals' empty p shells aren't projected on, so their neighbours' counts and shares take in part of that weight.", "The remaining notes are on the crystal's structure and ground state.", "Another structure of this formula, one from Alexandria in space group P-62m, lies 29 meV per atom below the crystal."]}, "run_times": {"this_property": ["Our DFT code, r²SCAN single point with density of states (6 atoms, 1,014 k-points, 6,336-point k-mesh for the density of states): 45 s on 16 vCPUs (AMD EPYC)."]}}